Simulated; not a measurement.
{"formula": "NiRhPdGa", "space_group": "F-43m", "property": "orbital make-up of the electronic states", "method": {"name": "r²SCAN, with Löwdin's projections of the states", "program": "our DFT code", "known_error": "In our tests on 61 crystals, our DFT code and VASP agreed within 0.05 eV on a centre and 1 point on a share nine times in ten, but another choice of orbitals often changes a share by 10 to 60% of itself, and typically moves a centre by 0.1 eV, or by 0.3 for an early metal's d and 0.7 for a metal's p."}, "notes": ["Our DFT code projects the states on free atoms' orbitals, made orthogonal by Löwdin's method, and our own script averages over energy, so counts and shares are approximate.", "A shell's centre is the mean energy of the middle 80% of its filled states, over all its element's atoms, and its marks are the means around their 10% and 90% points. Its count includes its share of the bonds, so a formally empty shell has one too.", "Energies are from the Fermi level, and states are counted down to −12 eV, or −17 for Ga 4s and Ga 4p. A shell may have gaps between its marks, so its centre is a mean and needn't be a level. Weight in a distant band can pull a mark far out, and the centre too.", "Densities of states are of both spins, and are converged to about 5%, except beside narrow peaks and in dips. Those at the Fermi level are averaged over about 0.1 eV, so beside a steep edge they take in its tail.", "The rest of the states lies in shells that aren't named, such as most elements' outer s, or in no orbital, as between the atoms. Most metals' empty p shells aren't projected on, so their neighbours' counts and shares take in part of that weight.", "The remaining notes are on the crystal's structure and ground state.", "r²SCAN can give a metal moments that are too large, or that the real one lacks, and can choose the wrong order."], "caution": "The crystal's structure or ground state is in some doubt; see the notes after the results.", "values": {"filled_shells": {"Ni 3d": {"electrons_per_atom": 8.7, "centre_eV": -1.78, "lower_mark_eV": -4.0, "upper_mark_eV": -0.5}, "Rh 4d": {"electrons_per_atom": 8.5, "centre_eV": -2.6, "lower_mark_eV": -4.9, "upper_mark_eV": -0.7}, "Pd 4d": {"electrons_per_atom": 9.3, "centre_eV": -3.59, "lower_mark_eV": -5.3, "upper_mark_eV": -1.4}, "Ga 4s": {"electrons_per_atom": 1.2, "centre_eV": -7.36, "lower_mark_eV": -9.0, "upper_mark_eV": -2.2}, "Ga 4p": {"electrons_per_atom": 2.2, "centre_eV": -4.1, "lower_mark_eV": -6.2, "upper_mark_eV": -1.3}}, "states_at_the_fermi_level_per_eV_per_atom": 0.97, "mean_states_per_eV_per_atom_in_ranges_from_the_fermi_level": {"−1.5 to 0 eV": 1.32, "−0.3 to 0 eV": 1.14, "0 to 0.3 eV": 0.65, "0 to 1.5 eV": 0.46}, "shares_at_the_fermi_level_percent": {"Ni 3d": 56, "Rh 4d": 25, "Pd 4d": 10, "Ga 4p": 5, "Ga 4s": 1, "the rest": 2}, "states_at_the_fermi_level_per_eV_per_atom_of_its_element": {"Ni 3d": 2.18, "Rh 4d": 0.98, "Pd 4d": 0.39, "Ga 4s": 0.022, "Ga 4p": 0.19}}, "structure": {"cell": {"a": 5.958}, "sites": [["Ni", "4a", 0, 0, 0], ["Rh", "4c", 0.25, 0.25, 0.25], ["Pd", "4d", 0.75, 0.75, 0.75], ["Ga", "4b", 0.5, 0.5, 0.5]], "relaxed_in": "r²SCAN", "starting_structure": "a calculated one from the Alexandria database"}, "ground_state": {"method": "r²SCAN", "program": "our DFT code", "energy_above_hull_meV_per_atom": 69, "magnetic_order": "ferromagnetic", "kind_of_order_is_decided_in_this_method": false}, "notes_on_the_results": {"notes": ["Within 1.5 eV of the Fermi level the density of states, per eV and atom and averaged over about 0.1 eV, is highest (2.48) at −0.85 eV. It stays above half of that from −1.13 to −0.68 eV. Within 1.5 eV of the Fermi level it is lowest (0.34) at the upper end of that range.", "The remaining notes are on the crystal's structure and ground state.", "The magnetic order is undecided, since the lowest states are too close to rank with confidence.", "A non-collinear magnetic order, of which none was calculated, is likely to be lower."]}, "run_times": {"this_property": ["Our DFT code, r²SCAN single point with density of states (4 atoms, 10×10×10 k-mesh, 19×19×19 k-mesh for the density of states, spin-polarised): 55 s on 4 vCPUs (AMD EPYC)."]}}